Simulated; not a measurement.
{"formula": "RbTlSe", "space_group": "P3m1", "property": "spin–orbit splittings at the band edges", "method": {"name": "r²SCAN with spin–orbit coupling", "program": "dft", "known_error": "In our tests on 11 semiconductors with no atom heavier than tellurium, r²SCAN's split-off energies were typically 5% under the measured ones (in Carrier and Wei, arXiv:cond-mat/0403409), while its gaps are usually too narrow, and its spin splittings have had only one test against measurement (Sakano et al., arXiv:1205.3005)."}, "notes": ["The bands, and so the gap, were made self-consistent with spin–orbit coupling, with no atom moved.", "Coordinates of k are in the reciprocal axes of the conventional cell.", "The remaining notes are on the crystal's structure and ground state.", "The gap in r²SCAN+rVV10 is typically 20 to 30% too narrow, by our tests.", "With spin–orbit coupling a gap in r²SCAN+rVV10 is usually too narrow, so it needn't be nearer the real one than the gap without."], "caution": "The crystal's structure or ground state is in some doubt; see the notes after the results.", "structure": {"cell": {"a": 4.494, "c": 6.201}, "sites": [["Rb", "1a", 0, 0, 0], ["Tl", "1b", "1/3", "2/3", 0.4363], ["Se", "1c", "2/3", "1/3", 0.6678]], "relaxed_in": "r²SCAN+rVV10", "starting_structure": "a calculated one, made by putting other elements into a structure from the Materials Project or the Crystallography Open Database and relaxing it with the learned potential PET-OMat"}, "values": {"r²SCAN_gap_without_the_coupling_eV": 1.73, "r²SCAN_gap_with_the_coupling_eV": 1.54, "valence_top_at": "near k = (0.06, 0.06, 0.5)", "conduction_bottom_at": "near k = (0.02, 0.01, 0.5)", "valence_spin_splitting_meV": 130, "conduction_spin_splitting_meV": 66, "conduction_spin_splitting_coefficient_α_eV_Å": 0.88}, "ground_state": {"method": "r²SCAN+rVV10", "program": "dft", "energy_above_hull_meV_per_atom": 42, "magnetic_order": "none"}, "notes_on_the_results": {"notes": ["Without the coupling, neither edge is a threefold level that lies clear of the other bands, so no split-off energy is given.", "Spins at the valence edge: the band's two branches lie 134 meV apart. The edge lies 0.175 Å⁻¹ from A, where time reversal makes them meet, and 190 meV higher than the band there. That is more than the splitting, so the edge has been moved by something else, and no linear coefficient describes it. Close to A the band's branches part by 2αk, with α of 0.88 eV Å across [0 0 1] and next to nothing along it, which doesn't count as the edge's.", "Spins at the conduction edge: the band's two branches lie 66 meV apart. The edge lies 0.038 Å⁻¹ from A, where time reversal makes them meet, and 16 meV lower than the band there. Near A they part by 2αk, with a linear coefficient α of 0.88 eV Å across [0 0 1] and next to nothing along it. The spins circle round the point at right angles to k, in Rashba's pattern. Their component along any one axis makes up at most 50% of their squared length, with each direction of k weighted by its splitting squared. Rashba's pattern makes up 100% of the spins' squared length, with the same weights.", "The remaining notes are on the crystal's structure and ground state.", "The crystal's strongest bonds, judged by their lengths, formed layers before its relaxation, and now form a three-dimensional network.", "The crystal lies 42 meV per atom above another structure of this formula, one built by analogy in space group Pnma."]}, "run_times": {"this_property": ["r²SCAN single point, 2 runs (3 atoms): 6 s (450 k-points) and 8 s (100 k-points) on 4 vCPUs (Intel Xeon).", "r²SCAN single point with band energies, 4 runs (3 atoms, 100 k-points): from 5 s (bands at 4 k-points) to 10 s (bands at 75 k-points) on 4 vCPUs (Intel Xeon), summing to 30 s.", "r²SCAN+SOC single point with band energies (3 atoms, 100 k-points, with a search for the band edges over many further k-points): 24 s on 4 vCPUs (Intel Xeon).", "Together these used 4.5 vCPU-minutes."]}}